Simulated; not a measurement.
{"film": "amorphous In–Ga oxide (In:Ga = 2:1)", "defect": "two H in an oxygen vacancy", "method": "Plane-wave PAW DFT in VASP 6.6.1, with the potentials In_d, Ga_d_GW, Zn, O and H, at 450 eV, in a periodic amorphous cell of about 72 metal atoms, made self-consistent at the one k-point (¼, ¼, ¼). Each run begins with a rough one in PBEsol, which in a charged cell gives a BRMIX warning, as it starts from neutral atoms. Every run is a single point at a structure that r²SCAN relaxed in our DFT code, in a cell that a learned potential had quenched. A defect's structure is a minimum from a search about one site. It needn't be the lowest there, nor its charge the stable one. The cell has one defect for about 100 O, and a uniform background cancels any charge. Its O are matched to the perfect film's by the least movement, which also names any vacant site, and a distance from the defect is from the nearest of that site and its H. r²SCAN and LAK are meta-GGAs, and HSE06 is a screened hybrid. A quadrupole coupling, as NMR sees it, is C_Q = eQV_zz/h, where V_zz is the largest principal value in size of the electric field gradient at the nucleus, with the atoms at rest and no spin. η is that tensor's asymmetry, from 0 to 1, and near 1 the sign of C_Q means little. Q is 2.85783 for ²H, −25.58 for ¹⁷O, 772 for ¹¹⁵In, 107 for ⁷¹Ga and 122 for ⁶⁷Zn, in mb (Pyykkö, Mol. Phys. 116, 1328, 2018), the last good to 8%. The cores are frozen, so their polarisation is left out. The atoms described are any H, any hydroxyl's O, the nearest metal to any H on metal and, where electrons are trapped, the nearby metal or pair of metals whose spheres gain most s electrons in r²SCAN. Beside an H, those must also match the metals that hold the electrons in our DFT code. If that leaves no O or no metal, the most changed one is added, which is that within 4 Å whose 1s level the defect moves most, up or down. In, Ga and Zn count as bonded to O within 2.65, 2.35 and 2.5 Å, and to H within 2.45, 2.2 and 2.25, and H to O within 1.3.", "film's_making": "The film is modelled by 8 cubic, periodic and stoichiometric cells of 180 atoms, with no surface and no hydrogen of their own. A learned potential cooled each from a melt, at 10 K/ps from 1,900 to 700 K, at no pressure. r²SCAN relaxed the cells to zero pressure, though a cube keeps a shear stress of about 1 GPa, and aged them: it put a vacancy (neutral, and +2) or a proton at each O, or a hydride beside each metal atom, relaxed, undid that and relaxed again, and kept any form that was over 0.04 eV lower with no O–O or metal–metal bond. A wider search can still find lower ones. A sputtered or ALD film isn't made so, and its structure may differ.", "known_errors": "Against PySCF's r²SCAN with all electrons in 11 small molecules, the gradients at In, Ga and Zn were on average 10 to 12% too small with the usual potentials, and 2 to 4% with semicore ones, which free the next s and p shells. With either they were about 4% too small at O, and 3% too large at H. In four cells of amorphous InGaZnO₄, semicore potentials raised In's by 10%, Ga's by 9% and Zn's by 4%. No value here is corrected for that. In five defects' cells with the usual potentials, a cutoff of 600 eV or four k-points moved an element's in r²SCAN by under 1% on average. No larger cell was tried, and no second code has repeated a film.", "lab_check": "Against seven measured couplings of Zn, Ga and O in crystalline oxides and hydroxides, r²SCAN's median miss was 20%, which misses our bar of 15%, LAK's 20% and HSE06's 18%. r²SCAN's were 20 to 26% too small at three Ga, 43% at the one Zn, and up to 17% too large at three O. With semicore potentials, which we tried afterwards, its median miss was 18%. We found none at In or H, or in a film.", "series": "Quadrupole couplings: pairs of H in oxygen vacancies in amorphous In–Ga oxide (In:Ga = 2:1)", "cell": {"name": "cell 5, site 160", "atoms_with_no_defect": "In48 Ga24 O108", "side_Å": 13.2, "film's_density_g/cm³": 6.44}, "charge": "0", "hydrogen_is": "two H on metals", "metals_about_the_vacant_site_in_the_perfect_film": "InGa2", "atoms_within_4_Å_of_the_defect_or_described_below,_by_their_numbers_in_this_cell,_xyz_in_Å": "the vacant site: -0.76 0.55 -1.18; H 179: 0.00 0.00 0.00; H 180: -1.10 1.10 -1.64; Ga 51: 0.26 -1.13 -1.02; Ga 64: -2.39 1.18 -0.57; In 40: 0.08 1.60 -3.25; O 173: 1.47 0.11 -2.23; O 172: -3.29 2.39 -1.72; O 165: -0.89 -2.42 0.14; O 152: 2.34 0.46 1.01; O 158: -0.60 -1.78 -2.50; O 114: -1.38 0.41 -4.28; O 97: -3.50 -0.30 -1.60; O 136: -0.20 -0.34 2.82; O 118: -2.71 0.06 0.94; O 157: -2.10 2.72 0.54; O 110: 1.13 2.93 -1.82; O 117: 1.67 -2.29 -0.66; In 41: 2.42 1.47 -0.87; Ga 53: 1.31 0.86 2.57; In 7: -1.69 -1.62 1.90; In 32: -2.45 -1.15 -3.22; O 80: 0.25 2.40 2.26; O 78: -0.46 3.24 -4.50; O 105: 1.95 -2.22 2.10; In 8: 3.33 -1.46 0.59; In 2: -4.73 1.26 -2.69; In 4: 0.74 -3.59 0.97; In 26: -3.10 4.22 -0.69; Ga 57: -1.57 2.70 2.26", "nuclei": [{"nucleus": "²H of atom 179", "is": "an H on metal", "neighbours_(and_how_many_O_each_metal_has)": "Ga at 1.54 Å (4 O); nearest O at 2.59 and 2.59 Å; H at 2.26 Å", "C_Q_MHz": {"r²SCAN": 0.076, "LAK": 0.079, "HSE06": 0.077}, "η": {"r²SCAN": 0.06, "LAK": 0.06, "HSE06": 0.06}}, {"nucleus": "²H of atom 180", "is": "an H on metal", "neighbours_(and_how_many_O_each_metal_has)": "Ga at 1.67 Å (4 O), In at 2.06 Å (5 O); nearest O at 2.55 and 2.74 Å; H at 2.26 Å", "C_Q_MHz": {"r²SCAN": 0.072, "LAK": 0.075, "HSE06": 0.075}, "η": {"r²SCAN": 0.07, "LAK": 0.07, "HSE06": 0.07}}, {"nucleus": "¹⁷O of atom 158", "is": "the most changed O within 4 Å", "neighbours_(and_how_many_O_each_metal_has)": "Ga at 1.83 Å (4 O), Ga at 1.95 Å (5 O), In at 2.08 Å (6 O)", "from_the_defect_Å": 2.68, "in_the_perfect_film": "Ga at 1.88 Å (5 O), Ga at 2.02 Å (5 O), In at 2.12 Å (6 O), In at 2.41 Å (5 O)", "moved_from_there_Å": 0.4, "in_the_perfect_film_in_r²SCAN": {"C_Q_MHz": 2.29, "η": 0.89}, "C_Q_MHz": {"r²SCAN": 5.56, "LAK": 5.25, "HSE06": 5.74}, "η": {"r²SCAN": 0.15, "LAK": 0.16, "HSE06": 0.15}}, {"nucleus": "⁷¹Ga of atom 51", "is": "the nearest metal to an H on metal", "neighbours": "O at 1.83, 1.86, 2.08 and 2.11 Å; H at 1.54 Å; nearest metal In at 3.20 Å", "from_the_defect_Å": 1.54, "in_the_perfect_film": "O at 1.87, 1.88, 1.90, 2.02 and 2.03 Å; nearest metal In at 3.27 Å", "moved_from_there_Å": 0.17, "in_the_perfect_film_in_r²SCAN": {"C_Q_MHz": -20.1, "η": 0.78}, "C_Q_MHz": {"r²SCAN": -35.3, "LAK": -35.4, "HSE06": -36.2}, "η": {"r²SCAN": 0.66, "LAK": 0.68, "HSE06": 0.68}}, {"nucleus": "⁷¹Ga of atom 64", "is": "the nearest metal to an H on metal", "neighbours": "O at 1.91, 1.91, 1.91 and 2.12 Å; H at 1.67 Å; nearest metal In at 3.13 Å", "from_the_defect_Å": 1.67, "in_the_perfect_film": "O at 1.85, 1.87, 1.92, 1.92 and 2.24 Å; nearest metal In at 3.17 Å", "moved_from_there_Å": 0.21, "in_the_perfect_film_in_r²SCAN": {"C_Q_MHz": 16.8, "η": 0.47}, "C_Q_MHz": {"r²SCAN": -15.3, "LAK": -15.4, "HSE06": -15.8}, "η": {"r²SCAN": 0.95, "LAK": 0.95, "HSE06": 0.96}}], "other_atoms_within_4_Å": {"columns": "the atom (and its neighbours), its distance from the defect in Å, C_Q in MHz in the perfect film in r²SCAN, the same here in r²SCAN, LAK and HSE06, and η here in r²SCAN", "rows": ["In 40 (5 O and 1 H, was 6 O) 2.06 183 102 100 108 0.41", "O 173 (In2Ga2) 2.51 2.44 -2.35 -2.25 -2.41 0.80", "O 172 (In2Ga) 2.55 3.90 4.69 4.29 4.95 0.45", "O 165 (In3Ga) 2.59 -1.71 1.46 1.42 1.51 0.46", "O 152 (In3Ga) 2.59 -3.48 -3.11 -2.99 -3.18 0.62", "O 114 (In2Ga) 2.74 5.44 5.31 4.89 5.59 0.75", "O 97 (In3Ga) 2.78 2.66 2.66 2.54 2.75 0.63", "O 136 (In2Ga2) 2.85 -2.62 -2.57 -2.42 -2.66 0.80", "O 118 (InGa2) 2.87 5.18 5.47 5.19 5.68 0.42", "O 157 (InGa2) 2.89 5.27 5.12 4.68 5.37 0.68", "O 110 (In2Ga) 2.89 5.33 5.12 4.70 5.42 0.90", "O 117 (In2Ga2) 2.91 1.97 1.25 1.19 1.28 0.84", "In 41 (6 O) 2.96 143 188 186 197 0.23", "Ga 53 (5 O) 3.02 10.7 14.5 14.5 15.0 0.94", "In 7 (6 O) 3.02 -199 216 213 227 0.94", "In 32 (6 O) 3.07 -148 -164 -162 -172 0.17", "O 80 (InGa2) 3.31 5.79 5.64 5.17 5.90 0.66", "O 78 (In2Ga) 3.63 5.98 5.84 5.38 6.12 0.22", "O 105 (In3Ga) 3.63 2.16 1.99 1.92 2.02 0.87", "In 8 (7 O) 3.68 136 165 165 173 0.76", "In 2 (5 O) 3.78 305 301 298 315 0.47", "In 4 (6 O) 3.79 -184 -231 -230 -242 0.77", "In 26 (6 O) 3.82 149 -180 -179 -191 0.58", "Ga 57 (4 O) 3.86 30.9 29.7 29.7 30.6 0.61"]}, "run_times": ["r²SCAN ground state, with core levels and field gradients, in VASP, 2 runs (180 to 181 atoms): 490 to 672 s each on 16 vCPUs (AMD EPYC, Intel Xeon).", "LAK ground state, with core levels and field gradients, in VASP (181 atoms): 1,453 s on 16 vCPUs (AMD EPYC).", "HSE06 ground state, with core levels and field gradients, in VASP (181 atoms): 2,698 s on 16 vCPUs (Intel Xeon)."]}